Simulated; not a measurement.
{"formula": "Tl2ThSnS4", "space_group": "P2/m", "property": "refractive index and optical absorption", "method": {"name": "r²SCAN+rVV10 by independent particles, moved to HSE06's gap, without excitons, local fields, phonons or spin–orbit coupling", "program": "dft", "known_error": "In our tests on 54 crystals with direct gaps over 1.2 eV, it missed the refractive index measured below the gap by 3% on average, while Abbe numbers were about a quarter too high, and absorption near the edge was often only half the measured."}, "notes": ["If p, d or f levels of Tl form a band edge, spin–orbit coupling mixes them, which can brighten a weak or forbidden transition, though not one that parity forbids, and can shrink the spread between polarisations.", "The onsets share the error of HSE06's gap. In our tests on 150 semiconductors to which it gave 1 to 4 eV, HSE06 missed the measured gap by 0.3 eV on average, and was up to about 1 eV too narrow in ionic ones.", "The remaining notes are on the crystal's structure and ground state.", "Without spin–orbit coupling, a narrow gap in r²SCAN+rVV10 of a compound of Sb, Te, Hg or Tl can be too wide as well as too narrow.", "With spin–orbit coupling a gap in r²SCAN+rVV10 is usually too narrow, so it needn't be nearer the real one than the gap without."], "caution": "Some of these results are doubtful; see the notes after them.", "values": {"refractive_index_at_long_wavelengths": 2.96, "electronic_permittivity": 8.76, "refractive_index_at_589_nm": 3.47, "refractive_index_at_589_nm_by_polarisation": {"at 8° from c": 3.38, "along b": 3.52, "nearly perpendicular to the bc plane": 3.53}, "birefringence_at_long_wavelengths": 0.111, "birefringence_at_589_nm": 0.147, "abbe_number": null, "onset_of_direct_absorption_at_1_per_μm_eV": 1.86, "onset_above_band_gap_eV": 0.51, "onset_of_direct_absorption_at_10_per_μm_eV": 2.53, "direct_absorption_at_589_nm_per_μm": 5.1, "efficiency_of_an_ideal_solar_cell_0.5_μm_thick_by_direct_absorption_percent": 18.3}, "structure": {"cell": {"a": 7.252, "b": 4.173, "c": 7.674, "beta": 107.82}, "sites": [["Tl", "1a", 0, 0, 0], ["Tl", "1e", 0.5, 0.5, 0], ["Th", "1f", 0, 0.5, 0.5], ["Sn", "1g", 0.5, 0, 0.5], ["S", "2m", 0.2261, 0, 0.7052], ["S", "2n", 0.2507, 0.5, 0.2934]], "relaxed_in": "r²SCAN+rVV10", "starting_structure": "a calculated one from the Alexandria database"}, "ground_state": {"method": "r²SCAN+rVV10", "program": "dft", "energy_above_hull_meV_per_atom": 49, "magnetic_order": "none"}, "notes_on_the_results": {"notes": ["Every transition is moved up by 0.34 eV, which makes the least direct gap 1.71 eV, as in HSE06. The band gap in HSE06 is 1.35 eV, and without phonons nothing is absorbed between the two.", "The transition across r²SCAN+rVV10's least direct gap, at Γ, is weak: its Kane energy 2|p|²/m is 0.72 eV, as a mean over polarisations. The first transition at that point whose mean Kane energy is 1 eV or more lies 1.09 eV higher.", "Some polarisation reaches 1 per μm at 1.75 eV, and at 2.02 eV all of them do, a spread of 0.26 eV. The first polarisation lies nearly perpendicular to the bc plane and the last at 28° from c, 70° apart.", "Up to 9 eV, the mean ε₂, smoothed by 0.1 eV, has a peak of 15 at 4.9 eV.", "Light of 589 nm lies above the direct gap, so the index there is the real part of a complex one, which we haven't tested and which can change fast with the wavelength. The mean index rises by 0.1945 from 656 to 486 nm, for an Abbe number of 12.7, which doesn't count, since the crystal absorbs at or near those wavelengths.", "Sunlight (AM1.5G) offers 34.6 mA/cm² above the band gap of 1.35 eV, of which a film 500 nm thick on a mirror, with no reflection at its front, absorbs 19.1 by direct transitions. With only the radiative loss of a perfect absorber with that gap, a film's efficiency would be 18.3%. With so indirect a gap a real film also absorbs with a phonon's help, as silicon does, and could be far more efficient.", "Spin–orbit coupling, which is left out, narrows the least direct gap by 0.16 eV, and may move the onsets by as much. The absorption at 589 nm could then be much stronger."]}, "run_times": {"this_property": ["HSE06 single point with band energies (8 atoms, 72 k-points, bands at 3 k-points): 13 s on 16 vCPUs (Intel Xeon).", "r²SCAN+rVV10 single point with independent-particle optics (8 atoms, 80 k-points, 90 bands, k·p interpolation between the k-points): 27 s on 4 vCPUs (AMD EPYC).", "r²SCAN+rVV10 single point with independent-particle optics (8 atoms, 80 k-points, 1 k-point for the optics, 25 empty bands): 15 s on 4 vCPUs (AMD EPYC).", "Together these used 6.3 vCPU-minutes."]}}